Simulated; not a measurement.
{"material": "amorphous In₅₂Ga₄₈ oxide", "nominal_atomic_percent": {"Ga": 19.2, "In": 20.8, "O": 60.0}, "how_its_cells_were_made": "The learned potential PET-MAD-S 1.6 cooled 6 melts of about 100 atoms (starting temperature 3100 to 3500 K) at 68 to 78 K/ps, with its pressure corrected to DFT's, to 45% of their starting temperature, and then to 300 K in a few ps. VASP, in r²SCAN+rVV10 without spin, then relaxed each glass's atoms and volume at 0 K. Springs kept the hot anions from pairing. So fast a quench leaves more disorder than a real glass has, and the composition may really crystallise or unmix.", "cell": "Number 1 of 5. One cell's values scatter about the glass's.", "atoms_in_the_cell": {"Ga": 19, "In": 21, "O": 60}, "structure": {"method": "A learned potential's quench, last relaxed in r²SCAN+rVV10 by our DFT code.", "cubic_cell_side_angstrom": 10.976, "positions_angstrom": {"Ga": [[5.58, 8.5, 10.97], [0.23, 7.52, 4.3], [3.51, 8.29, 8.66], [3.68, 0.7, 8.67], [5.04, 4.42, 5.31], [7.75, 1.08, 3.96], [4.16, 1.91, 3.48], [5.27, 0.21, 5.79], [0.24, 10.66, 10.49], [1.73, 0.31, 1.91], [8.84, 5.84, 8.71], [8.78, 8.24, 6.52], [4.64, 8.84, 2.94], [7.42, 7.27, 2.15], [2.67, 9.92, 4.73], [6.44, 0.19, 1.55], [0.9, 5.48, 1.69], [10.57, 10.49, 5.08], [5.74, 5.76, 7.83]], "In": [[3.82, 5.4, 2.86], [5.97, 5.06, 10.75], [0.51, 2.36, 9.2], [2.12, 8.08, 1.1], [2.81, 2.85, 0.49], [1.81, 1.86, 5.91], [10.47, 2.6, 3.4], [8.98, 8.34, 10.29], [8.33, 1.67, 10.42], [3.55, 3.73, 8.47], [8.14, 5.45, 4.77], [9.17, 4.57, 0.66], [9.74, 10.06, 2.09], [1.14, 5.83, 9.14], [7.0, 10.4, 8.3], [8.92, 2.07, 6.69], [0.79, 9.49, 7.87], [2.6, 6.61, 6.17], [6.75, 3.57, 2.43], [0.16, 4.45, 6.24], [5.78, 7.85, 5.59]], "O": [[9.48, 10.92, 0.17], [6.25, 7.89, 3.49], [3.9, 3.58, 4.15], [0.96, 9.78, 1.06], [9.19, 3.85, 5.58], [8.18, 1.12, 8.34], [0.19, 0.68, 2.89], [9.32, 7.14, 5.12], [2.86, 10.03, 8.42], [6.33, 6.95, 0.64], [4.62, 9.52, 4.93], [10.59, 4.24, 2.05], [6.92, 8.97, 9.78], [4.05, 2.07, 9.89], [1.31, 1.25, 0.19], [10.11, 9.53, 6.61], [3.7, 0.92, 5.01], [2.76, 1.95, 7.66], [2.13, 4.9, 7.33], [6.78, 1.16, 5.5], [1.3, 6.43, 0.1], [8.03, 5.56, 2.55], [7.19, 9.24, 6.49], [1.88, 8.34, 5.23], [1.88, 7.56, 8.07], [5.86, 1.53, 2.8], [6.63, 0.67, 10.81], [5.09, 4.15, 7.08], [6.56, 4.17, 4.39], [6.86, 6.25, 6.33], [10.9, 8.91, 9.73], [3.08, 1.56, 2.1], [1.82, 3.87, 9.84], [5.38, 9.67, 1.45], [0.37, 0.36, 8.78], [4.51, 5.42, 9.34], [1.0, 3.18, 4.63], [5.17, 0.16, 7.64], [3.83, 8.3, 10.45], [10.97, 2.49, 7.15], [7.15, 5.2, 8.92], [4.27, 6.13, 4.9], [4.6, 7.4, 7.41], [7.8, 10.68, 2.75], [10.5, 9.19, 3.82], [8.81, 7.61, 8.23], [9.32, 6.22, 10.47], [9.44, 0.97, 4.97], [2.35, 4.41, 1.83], [8.7, 8.35, 1.4], [2.92, 9.93, 2.9], [3.73, 7.38, 2.24], [10.42, 5.21, 8.08], [0.82, 7.07, 2.58], [7.38, 3.56, 0.39], [1.32, 10.85, 5.68], [8.47, 2.44, 2.9], [0.86, 6.0, 5.12], [9.8, 3.06, 10.21], [5.02, 4.32, 1.51]]}}, "density": {"method": "The volume that VASP's r²SCAN+rVV10 gave after the learned potential's quench.", "known_error": "It was 4% from the measured density (root mean square) in 45 oxide glasses and dense films.", "g_per_cm3": 5.9}, "thermal_conductivity": {"method": "Calculated by the harmonic theory of Allen and Feldman, in r²SCAN+rVV10 without spin, by our plane-wave PAW DFT code. That relaxed the cell's atoms again at its volume, to 0.003 eV/Å, and found its force constants by perturbation theory, at 500 eV and Γ. They were interpolated to 4×4×4 wavevectors, with the long-ranged forces of the Born charges. A mode's diffusivity sums its couplings to the others by the heat flux, and we gave that sum's delta function a Gaussian's standard deviation of 0.98 meV, which is four spacings of the lower half of the modes. The modes have Bose–Einstein statistics, and the structure is frozen at every temperature. Anharmonicity, the long free paths of sound waves, any electrons' heat and a film's interfaces are left out.", "known_error": "It usually reads low, and it failed its check on films. For about 55 bulk oxide glasses at room temperature, it gave a median 0.8 of the measured value, and 0.65 to 1.1 for eight in ten. About a quarter of those were measured as diffusivities, which we multiplied by our own heat capacities. For 19 oxide and nitride films the median was 0.8 too, but that range was 0.5 to 1.6, and it predicted the changes between one laboratory's films no better than assuming none. In–Zn and In–Ga–Zn oxides read 0.45 to 0.75, and no oxide of Hf or Zr could be checked. Other temperatures are nearly unchecked, and the cold values can be much lower still, as Si₃N₄'s was at 100 K.", "at_300_k_w_per_m_k": 0.744, "along_x_y_and_z_at_300_k_w_per_m_k": [0.691, 0.774, 0.767], "by_temperature_w_per_m_k": {"100 K": 0.452, "150 K": 0.573, "200 K": 0.652, "250 K": 0.706, "300 K": 0.744, "400 K": 0.79, "500 K": 0.816, "600 K": 0.831}}, "dielectric_response": {"method": "Perturbation theory in r²SCAN+rVV10 by our DFT code, on a shifted 2×2×2 mesh, with the ions' part from the harmonic modes at Γ. One soft mode can dominate that part in a cell.", "known_error": "These weren't themselves checked against measurements. In 356 oxide cells both constants were a median 2% above those of a method in VASP, whose static constant erred by about 25% against measured oxides. That one was 1.6 to 1.8 times too high for five of nine films with much La or Zr, and only 0.4 to 0.6 of the four highest measured constants, those of Nb₂O₅, SrTa₂O₆, LaLuO₃ and a bismuth borate.", "electronic_dielectric_constant": 3.94, "static_dielectric_constant": 14.2, "mean_born_charges_e": {"Ga": 2.89, "In": 3.21, "O": -2.04}}, "notes_on_the_results": {"remarks": ["One melt gave no relaxation. The relaxation stalled."]}, "run_times": ["r²SCAN+rVV10 relaxation, perturbation theory with a field and Allen–Feldman sums in our DFT code (100 atoms): 732 s on 16 vCPUs (AMD EPYC)."]}